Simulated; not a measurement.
{"series": "In on Si's site in β-Si3N4, at each charge, as a scatterer of heat", "what_changes": "the charge", "about": "These values are gathered from the members' own records, and the series may have further members that aren't given here. A pair of members is compared in the methods that have both. The methods disagree on it if two put it in opposite orders, each by more than any stated margin, and it's otherwise too close to tell if one is within that margin. Signs are counted likewise. A percentage is null where the mean size is within the margin. Agreement between methods doesn't show that they're right.", "quantities": [{"quantity": "the thermal resistivity that 1e20 defects per cm³ add at 300 K, in m K/kW", "methods_and_checks": ["Each value is from VASP's force constants in that method, our T-matrix for one defect, and phono3py's Boltzmann equation, with our own sum over the three lowest branches. HSE06 and PBEsol take part of their force constants from r²SCAN, so the three aren't independent. Scattering by free carriers is left out, and for dopants that give them the measured added resistivity is typically four times r²SCAN's. For other impurities r²SCAN's is typically off by a factor of 1.6, either way. Both missed our pass mark of 1.5. Defects nearly always lower the conductivity, so the tally of signs says little here."], "members": [{"member": "a charge of −1", "note": "Our conductivity of pure β-Si3N4 is 1.5 to 2 times the measured one.", "r²SCAN": 9.85, "HSE06": 9.76, "PBEsol": 11.4}, {"member": "a charge of −3", "note": "In r²SCAN the guest has moved 1.9 Å off the site of the Si that it replaces, so it isn't a plain substitution, and is more like an interstitial beside a vacancy. Our conductivity of pure β-Si3N4 is 1.5 to 2 times the measured one.", "r²SCAN": 10.3, "HSE06": 10.4, "PBEsol": 12.1}], "agreement": {"all methods": {"on_each_member's_sign": {"agree": 2, "disagree": 0}, "on_each_pair's_order": {"agree": 1, "disagree": 0}}, "HSE06 against r²SCAN": {"on_each_member's_sign": {"agree": 2, "disagree": 0}, "on_each_pair's_order": {"agree": 1, "disagree": 0}, "mean_difference": 0.005, "mean_absolute_difference_as_percent_of_the_mean_size": 0.9, "mean_absolute_difference_in_changes_between_members_as_percent_of_their_mean_size": 42.2}, "PBEsol against r²SCAN": {"on_each_member's_sign": {"agree": 2, "disagree": 0}, "on_each_pair's_order": {"agree": 1, "disagree": 0}, "mean_difference": 1.67, "mean_absolute_difference_as_percent_of_the_mean_size": 16.6, "mean_absolute_difference_in_changes_between_members_as_percent_of_their_mean_size": 55.6}}}, {"quantity": "the fall in the conductivity, as a mean over directions, at 300 K with 1e20 defects per cm³, in per cent", "methods_and_checks": ["Each value is from VASP's force constants in that method, our T-matrix for one defect, and phono3py's Boltzmann equation, with our own sum over the three lowest branches. HSE06 and PBEsol take part of their force constants from r²SCAN, so the three aren't independent. Scattering by free carriers is left out, and for dopants that give them the measured added resistivity is typically four times r²SCAN's. For other impurities r²SCAN's is typically off by a factor of 1.6, either way. Both missed our pass mark of 1.5. Defects nearly always lower the conductivity, so the tally of signs says little here."], "members": [{"member": "a charge of −1", "note": "Our conductivity of pure β-Si3N4 is 1.5 to 2 times the measured one.", "r²SCAN": 67.2, "HSE06": 66.9, "PBEsol": 65.3}, {"member": "a charge of −3", "note": "In r²SCAN the guest has moved 1.9 Å off the site of the Si that it replaces, so it isn't a plain substitution, and is more like an interstitial beside a vacancy. Our conductivity of pure β-Si3N4 is 1.5 to 2 times the measured one.", "r²SCAN": 68.2, "HSE06": 68.2, "PBEsol": 66.6}], "agreement": {"margin": 1.0, "all methods": {"on_each_member's_sign": {"agree": 2, "disagree": 0}, "on_each_pair's_order": {"agree": 0, "disagree": 0, "too_close_to_tell": 1}}, "HSE06 against r²SCAN": {"on_each_member's_sign": {"agree": 2, "disagree": 0}, "on_each_pair's_order": {"agree": 0, "disagree": 0, "too_close_to_tell": 1}, "mean_difference": -0.15, "mean_absolute_difference_as_percent_of_the_mean_size": 0.2, "mean_absolute_difference_in_changes_between_members_as_percent_of_their_mean_size": null}, "PBEsol against r²SCAN": {"on_each_member's_sign": {"agree": 2, "disagree": 0}, "on_each_pair's_order": {"agree": 0, "disagree": 0, "too_close_to_tell": 1}, "mean_difference": -1.75, "mean_absolute_difference_as_percent_of_the_mean_size": 2.6, "mean_absolute_difference_in_changes_between_members_as_percent_of_their_mean_size": null}}}, {"quantity": "the guest's mean stiffness against being moved alone, as a change in per cent from that of the atom that it replaces", "methods_and_checks": ["Each value is from VASP's force constants in that method, our T-matrix for one defect, and phono3py's Boltzmann equation, with our own sum over the three lowest branches. HSE06 and PBEsol take part of their force constants from r²SCAN, so the three aren't independent. Scattering by free carriers is left out, and for dopants that give them the measured added resistivity is typically four times r²SCAN's. For other impurities r²SCAN's is typically off by a factor of 1.6, either way. Both missed our pass mark of 1.5."], "members": [{"member": "a charge of −1", "note": "Our conductivity of pure β-Si3N4 is 1.5 to 2 times the measured one.", "r²SCAN": -31.0, "HSE06": -32.0, "PBEsol": -32.0}, {"member": "a charge of −3", "note": "In r²SCAN the guest has moved 1.9 Å off the site of the Si that it replaces, so it isn't a plain substitution, and is more like an interstitial beside a vacancy. Our conductivity of pure β-Si3N4 is 1.5 to 2 times the measured one.", "r²SCAN": -68.0, "HSE06": -68.0, "PBEsol": -70.0}], "agreement": {"margin": 2.0, "all methods": {"on_each_member's_sign": {"agree": 2, "disagree": 0}, "on_each_pair's_order": {"agree": 1, "disagree": 0}}, "HSE06 against r²SCAN": {"on_each_member's_sign": {"agree": 2, "disagree": 0}, "on_each_pair's_order": {"agree": 1, "disagree": 0}, "mean_difference": -0.5, "mean_absolute_difference_as_percent_of_the_mean_size": 1.0, "mean_absolute_difference_in_changes_between_members_as_percent_of_their_mean_size": 2.7}, "PBEsol against r²SCAN": {"on_each_member's_sign": {"agree": 2, "disagree": 0}, "on_each_pair's_order": {"agree": 1, "disagree": 0}, "mean_difference": -1.5, "mean_absolute_difference_as_percent_of_the_mean_size": 3.0, "mean_absolute_difference_in_changes_between_members_as_percent_of_their_mean_size": 2.7}}}]}